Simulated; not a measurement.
{"material": "amorphous Si₀.₉Mg₀.₁O₁.₉ on InSb", "family": "amorphous insulators on silicon, germanium and other cubic channels", "design": {"channel": "InSb", "host": "Si", "guest": "Mg", "share": 0.1, "nitrogen": 0}, "what": "band alignment of amorphous Si₀.₉Mg₀.₁O₁.₉ and InSb(001), as the mean of 10 stacks", "method": "A stack is periodic, with two abrupt interfaces on InSb(001), and has no native oxide, interlayer, hydrogen or fixed charge. Both of the channel's faces end in In. The insulator has just enough extra anions to take the electrons of the faces' cut bonds. The insulator was melted and quenched between the faces by the learned potential PET-MAD, with every mass set to 25 u, under restraints that keep the channel whole, its back bonds free of anions, the anions apart and the film unpolarised. Then r²SCAN relaxed it for up to about eight steps at one k-point, with the channel's inner planes held, and lined up the two sides by the potentials at their atoms. The insulator's edges are medians over 6 cells of the glass alone, which PET-MAD quenched and r²SCAN relaxed. They are from PBE0 with 1/ε∞ of exact exchange, in one snapshot of PET-MAD's zero-point and 300 K vibrations. The channel's edges are HSE06's at r²SCAN's lattice, with the valence edge raised as spin–orbit coupling raises r²SCAN's. The code is our DFT code, but for the channel's lattice and spin–orbit shift and the glass's ε∞, which are VASP's. The optical permittivity is from r²SCAN in VASP.", "check_against_measurements": {"summary": "This method failed its check, against internal photoemission from one group on 12 channels and photoemission from seven groups on silicon. Between channels, a change in the insulator's conduction edge over the channel's valence edge was 0.68 eV off (root mean square), where 0.5 was allowed and predicting no change gives 0.70. A change of insulator was 0.69 eV off for electrons, against 0.64, and 0.87 for holes, against 0.92. Without silica, both were about twice as far off as predicting no change. Against internal photoemission, the conduction edges of insulators other than silica lay 0.5 eV too low on silicon, on average, and 0.5 eV too high on germanium. Barriers for holes were 0.7 eV too high on average, and Al₂O₃'s and HfO₂'s on silicon 0.9 to 2.3 eV too high. Nine of the alloy channels weren't compared, SiGe among them. The channel's gap, which the barrier for electrons subtracts, is unchecked, as are the density, the permittivity and the bonds.", "properties": {}}, "caveats": ["The potential feels no long-range field, and it sets where the ions near the interface end up, and so the interface's dipole. Melting eight pairs again in r²SCAN moved their mean barriers by up to 0.7 eV, and the standard errors leave that out.", "A stack has a gap if r²SCAN gives it over 0.3 eV at its one k-point. The others are averaged in, and the mean is unsound if they are the majority.", "By our own rule, a cell is partly crystallised if its cations' strongest Bragg peak is over half a perfect crystal's. Glassy ones have 0.15 to 0.4 of it, and some lie between.", "The hybrid's gaps of these glasses can miss those of real films by about 2 eV either way. Silica's is 9.9 eV against a measured 8.9 (Afanas'ev and Stesmans, 2000)."], "caution": "Some of these results are doubtful; see the notes after them.", "percent_of_stacks_with_a_gap": 90.0, "channel_gap_ev": 0.017, "values": {"electron_barrier_ev": 4.613, "hole_barrier_ev": 4.239, "insulator_gap_ev": 8.869, "density_g_cm3": 2.335, "optical_permittivity": 2.215}, "standard_errors_of_sampling": {"electron_barrier_ev": 0.218, "hole_barrier_ev": 0.261, "insulator_gap_ev": 0.204, "density_g_cm3": 0.037, "optical_permittivity": 0.021}, "standard_deviation_between_stacks_ev": 0.658, "with_the_glass_edges_from": {"r2scan": {"electron_barrier_ev": 3.495, "hole_barrier_ev": 1.666}, "hse06": {"electron_barrier_ev": 3.728, "hole_barrier_ev": 2.526}, "dielectric_dependent_pbe0_at_rest": {"electron_barrier_ev": 4.763, "hole_barrier_ev": 4.313}}, "partly_crystallised_but_counted_with_the_rest": {"stacks": "0 of 10", "cells_of_the_glass": "0 of 6"}, "definitions": "The barrier for holes is the channel's valence edge less the insulator's, and that for electrons is the insulator's conduction edge less the channel's. By our own rule, the glass's valence edge passes over one filled level for every 20 anions, which in oxides usually puts it 0.2 to 0.7 eV under the highest, and with nitrogen can put it further. Its conduction edge passes over up to as many empty levels that are spread over fewer than ten atoms.", "notes_on_the_results": {"caveats": ["The channel has next to no gap in this calculation, and any that the real one has would lower the barrier for electrons."]}, "run_times": ["r²SCAN and HSE06 on the channel's crystal in our DFT code (8 atoms): 59 s on 16 vCPUs (AMD EPYC).", "melt, quench and vibrations of the glass with PET-MAD, 6 runs (116 atoms): 1,085 to 1,237 s each on 4 vCPUs (Intel Xeon).", "r²SCAN relaxation of the glass in our DFT code, 6 runs (116 atoms): 180 to 485 s each on 16 vCPUs (AMD EPYC, Intel Xeon).", "levels of the glass in our DFT code, once with HSE06 and twice with dielectric-dependent PBE0, 6 runs (116 atoms): 208 to 313 s each on 16 vCPUs (AMD EPYC).", "melt and quench of the insulator on the channel with PET-MAD, 10 runs (303 atoms): 1,390 to 2,011 s each on 16 vCPUs (AMD EPYC).", "r²SCAN relaxation of the stack in our DFT code, 10 runs (303 atoms): 459 to 1,261 s each on 16 vCPUs (AMD EPYC, Intel Xeon)."]}